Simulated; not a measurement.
{"formula": "CaCrO4", "space_group": "I4_1/amd", "property": "point defect", "of": {"defect": "interstitial H"}, "method": {"name": "DD-RSH-CAM supercell at one k-point, with the atoms held where r²SCAN left them after a search in PBEsol, and corrected for its size", "program": "VASP 6.6.1, with our DFT code for the band gap and the permittivities, and pydefect 0.10.1 for the correction"}, "notes": ["Charges from +1 to −1 were calculated, in a supercell of 48 atoms whose images lie 9.6 Å apart. There, at one mean-value k-point, away from Γ, VASP relaxed eleven defect structures with PBEsol, and then, with r²SCAN, the best at each charge that the defect held. A relaxation stops, often at its first step in the second functional, once it is predicted to gain under 4 meV more in the first or 8 meV in the second, and that gain is counted. One that runs out of steps may have up to 50 meV left. The size correction (after Kumagai and Oba) uses a static permittivity of 7.0 to 9.9 by axis.", "VASP then ran DD-RSH-CAM on three of the defect's structures and on the perfect cell, with the atoms held. Those are the states that were stable in r²SCAN or might become so, and the hybrid hasn't tested any other charge. The valence-band top is the perfect cell's highest level, moved by r²SCAN's step from its k-point to the true top, and the gap of 5.6 eV is DD-RSH-CAM's by our DFT code. DD-RSH-CAM's share of exact exchange falls from 100% at short range to 29% at long range, which is the inverse of the crystal's electronic permittivity, and is half way between at 0.3 Å. Where a band edge is made of d levels whose shell isn't full, DD-RSH-CAM's gap can be far too wide: by 1 to 3 eV in the monoxides from MnO to NiO (Liu et al., 2020, J. Phys.: Condens. Matter 32, 015502). In our tests it is 0.7 eV too wide in TiO₂, whose shell is empty, and in LiCoO₂, whose cobalt has no moment, it is 6.5 eV where HSE06 gives 4.2.", "Only its likeliest places were calculated, so a lower one may have been missed. Only the nearest neighbours are listed, so longer bonds may be left out.", "The remaining notes are on the crystal's structure and ground state.", "In a chromate or an alkali metal's vanadate, the gap in r²SCAN can be too wide, as four were by 15 to 23% in our tests."], "caution": "Some of these results are doubtful; see the notes after them.", "values": {"host_band_gap_eV": 5.56, "stable_charges": [1, 0], "transition_levels": [{"charges": "+1/0", "above_valence_band_eV": 2.27, "below_conduction_band_eV": 3.29}]}, "structure": {"origin_choice": 2, "cell": {"a": 7.23, "c": 6.254}, "sites": [["Ca", "4a", 0, 0.75, 0.125], ["Cr", "4b", 0, 0.25, 0.375], ["O", "16h", 0, 0.0702, 0.2154]], "relaxed_in": "r²SCAN", "starting_structure": "a measured one from the Crystallography Open Database"}, "ground_state": {"method": "r²SCAN", "program": "our DFT code", "energy_above_hull_meV_per_atom": 0, "magnetic_order": "none"}, "notes_on_the_results": {"notes": ["As the Fermi level rises through the gap, the defect's charge goes from +1 to 0. (+1/0) lies 2.27 eV above the valence-band top and 3.29 eV below the conduction-band bottom. No negative state was found to be stable in the gap.", "Counting from the valence-band top, the study from r²SCAN's energies, in HSE06's gap of 3.7 eV, has (+1/0) at 2.48 eV. That puts (+1/0) 1.22 eV below HSE06's conduction-band bottom.", "At a charge of +1, it has 1 O at 1.01 Å. At a charge of 0, with one unpaired electron and 87% of the atoms' spin on one Cr, it has 1 O at 1.01 Å.", "At a charge of 0, DD-RSH-CAM leaves a force of 1.8 eV/Å, net of any in the perfect cell, on an atom, so that state might gain up to some tenths of an eV by relaxing."], "on_the_method": {"known_error": "This sort of defect wasn't checked systematically, but donors' levels deeper than 0.1 eV were 0.4 eV from measured ones on average, and anion vacancies' 0.2 eV."}}, "run_times": {"this_property": ["Our DFT code, r²SCAN DFPT permittivity and Born charges with their ground state (12 atoms, 5×5×5 k-mesh, further k-points of its own for the field's response): 8 s on 16 vCPUs (AMD EPYC).", "Our DFT code, RPA@r²SCAN dielectric matrix at one q-point with its ground state (12 atoms, 4 k-points, 682 empty bands, 150 eV screening cutoff): 14 s on 16 vCPUs (Intel Xeon).", "Our DFT code, DD-RSH-CAM single point (12 atoms, 4×4×4 k-mesh): 33 s on 16 vCPUs (Intel Xeon).", "Our DFT code, r²SCAN single point (12 atoms, 4×4×4 k-mesh): 8 s on 4 vCPUs (Intel Xeon Platinum 8488C).", "Our DFT code, HSE06 single point (12 atoms, 4×4×4 k-mesh): 18 s on 16 vCPUs (Intel Xeon).", "Our DFT code, r²SCAN single point with band energies (12 atoms, 5×5×5 k-mesh, bands at 4 k-points): 8 s on 4 vCPUs (Intel Xeon).", "Our DFT code, r²SCAN DFPT Γ-point phonons, permittivity and Born charges with their ground state (12 atoms, 5×5×5 k-mesh, further k-points of its own for the field's response): 21 s on 16 vCPUs (AMD EPYC).", "pydefect, finite-size charge corrections, 13 runs: 2 s each on 4 vCPUs, summing to 26 s.", "Its runs, timed or not, include those on the perfect crystal, and the semilocal search for the defect's structures."]}}